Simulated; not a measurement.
{"formula": "CuNb3O8", "space_group": "P2_1/c", "property": "relaxed structure and ground state", "method": {"name": "revPBE+D3", "program": "dft", "in_general": "The crystal is relaxed with density functional theory in a plane-wave PAW code, using revPBE+D3, with spin. That is revPBE, a GGA functional, with the D3(BJ) correction for dispersion forces. DFT starts from a learned potential's guess (PET-MAD or PET-OMat) where that lies near the starting structure, and from the starting structure too where the guess goes far. A few collinear magnetic orders are tried wherever a moment survives, and the relaxation keeps the starting symmetry unless such an order lowers it. All this is at 0 K, for perfectly ordered crystals, without zero-point energy, spin–orbit coupling or a Hubbard U."}, "structure": {"cell": {"a": 7.532, "b": 5.056, "c": 15.296, "beta": 107.19}, "sites": [["Cu", "4e", 0.2436, 0.245, 0.081], ["Nb", "4e", 0.0165, 0.7464, 0.1644], ["Nb", "4e", 0.2464, 0.7508, 0.4243], ["Nb", "4e", 0.4895, 0.2382, 0.3322], ["O", "4e", 0.0043, 0.0714, 0.098], ["O", "4e", 0.0857, 0.5778, 0.7842], ["O", "4e", 0.1466, 0.0756, 0.4536], ["O", "4e", 0.2358, 0.604, 0.1558], ["O", "4e", 0.2774, 0.0752, 0.8445], ["O", "4e", 0.3522, 0.6024, 0.5385], ["O", "4e", 0.4141, 0.0737, 0.2177], ["O", "4e", 0.4585, 0.5724, 0.9001]], "relaxed_in": "revPBE+D3", "starting_structure": "a calculated one from the Materials Project", "before_relaxation": {"space_group": "P2_1/c", "cell": {"a": 7.662, "b": 5.101, "c": 15.563, "beta": 107.17}, "sites": [["Cu", "4e", 0.2339, 0.2418, 0.0778], ["Nb", "4e", 0.0171, 0.7404, 0.1649], ["Nb", "4e", 0.2486, 0.7458, 0.4241], ["Nb", "4e", 0.492, 0.2355, 0.3327], ["O", "4e", 0.0027, 0.067, 0.0993], ["O", "4e", 0.0844, 0.585, 0.784], ["O", "4e", 0.1484, 0.0722, 0.4522], ["O", "4e", 0.2338, 0.5978, 0.1534], ["O", "4e", 0.2803, 0.0804, 0.8453], ["O", "4e", 0.348, 0.5996, 0.5389], ["O", "4e", 0.4165, 0.0695, 0.2192], ["O", "4e", 0.4578, 0.5749, 0.9]]}}, "values": {"volume_Å3_per_atom": 11.59, "density_g_per_cm3": 5.61, "formation_energy_eV_per_atom": -2.19, "band_gap_eV": 0.81, "least_direct_gap_eV": 0.89, "magnetic_order": "none"}, "notes_on_the_results": {"notes": ["Relaxed CuNb₃O₈: space group P2_1/c, 48 atoms in the primitive cell, 11.59 Å³ per atom, 5.61 g/cm³", "Neighbours: Cu has 6 O at 2.08 to 2.36 Å [CuO₆ octahedron, uneven bonds, angles 77 to 103°]. Nb1 has 6 O (5 at 1.84 to 2.06 and 1 at 2.36 Å) [NbO₆ octahedron, uneven bonds, angles 75 to 104°]. Nb2 and Nb3 have 6 O at 1.85 to 2.30 Å [NbO₆ octahedron, uneven bonds, angles 76 to 106°]. O1, O3 and O7 have 2 Nb at 1.87 to 2.08 Å and 1 Cu at 2.08 to 2.28 Å. O2 and O5 have 3 Nb at 1.91 to 2.36 Å. O4 and O6 have 2 Nb (1 at 1.84 to 1.85 and 1 at 2.13 to 2.14 Å) and 1 Cu at 2.12 to 2.16 Å. O8 has 2 Nb at 1.93 and 1.96 Å (135° apart) and 1 Cu at 2.36 Å. The shortest Cu–Nb distance is 3.23 Å and Nb–Nb 3.23 Å.", "Formation energy: −2.190 eV per atom, from fcc Cu (space group Fm-3m), bcc Nb (space group Im-3m) and O₂ molecules.", "Magnetism: no moments. No lower state came from starting with parallel or opposed spins.", "Band gap (revPBE+D3): 0.81 eV, indirect, from the zone-boundary point k = (0.5, 0.5, −0.5) to a point near k = (0, 0.25, 0). The least direct gap is 0.89 eV, at a point near k = (0.25, 0.3, −0.5). Here k is in the reciprocal axes of the conventional cell."]}, "run_times": {"this_calculation": ["The learned potential PET-MAD, first guess at the structure, which DFT may not use (48 atoms): 20 s on 4 vCPUs (Intel Xeon).", "revPBE+D3 single point, 3 runs (48 atoms): from 21 s (18 k-points, spin-polarised) to 73 s (24 k-points, spin-polarised, light settings) on 16 vCPUs, summing to 2.3 min.", "revPBE+D3 single point (48 atoms, 24 k-points, light settings): 36 s on 4 vCPUs (Intel Xeon).", "revPBE+D3 relaxation (48 atoms, 36 k-points, 8 steps): 24 s on 16 vCPUs (AMD EPYC).", "revPBE+D3 single point with band energies, 2 runs (48 atoms, 48 k-points): 24 s (bands at 59 k-points) and 2.9 min (bands at 102 k-points) on 16 vCPUs (AMD EPYC).", "s-dftd3, D3 dispersion energies at several volumes (48 atoms): 1 s on 4 vCPUs (AMD EPYC).", "Together these used 99 vCPU-minutes."]}}